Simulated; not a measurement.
{"formula": "Cs3La3ZrSe8", "space_group": "R-3m", "property": "Bader charges", "method": {"name": "r²SCAN+rVV10, with Bader's analysis of the density", "program": "our DFT code", "known_error": "In our tests on over 100 crystals, our DFT code's and VASP's mean charges of an element differed by 0.01 e in the median, and by about 0.3 e at most, in perchlorates, where our DFT code's match a calculation with all the electrons."}, "notes": ["Sites are numbered by element in the order of the structure's list, and are given only where an element's atoms differ by 0.05 e or more.", "A Bader charge is not an oxidation state: in a salt it's usually smaller, and in an alloy it also counts how the atoms share the space.", "Our own script averages the atoms' charges, and gives any maximum of the density on a bond between two like atoms of a non-metal or metalloid to those atoms.", "The remaining notes are on the crystal's structure and ground state.", "The gap in r²SCAN+rVV10 is typically 20 to 30% too narrow, by our tests."], "structure": {"cell": {"a": 8.621, "c": 25.359}, "sites": [["Cs", "9d", 0.5, 0, 0.5], ["La", "9e", 0.5, 0, 0], ["Zr", "3a", 0, 0, 0], ["Se", "6c", 0, 0, 0.2685], ["Se", "18h", 0.1524, 0.8476, 0.0605]], "relaxed_in": "r²SCAN+rVV10", "starting_structure": "a calculated one from the Alexandria database"}, "values": {"mean_charges_e": {"Cs": 0.79, "La": 1.85, "Zr": 2.09, "Se": -1.25}, "charges_of_unlike_sites_e": {"Se1": -1.3, "Se2": -1.24}, "mean_basin_volumes_Å3": {"Cs": 38.5, "La": 22.4, "Zr": 14.0, "Se": 39.5}}, "ground_state": {"method": "r²SCAN+rVV10", "program": "our DFT code", "energy_above_hull_meV_per_atom": 35, "magnetic_order": "none"}, "notes_on_the_results": {"notes": ["The basins leave out 6% of the cell, where the density is under 0.001 electrons per bohr³."]}, "run_times": {"this_property": ["Our DFT code, r²SCAN+rVV10 single point with Bader charges (15 atoms, 108 k-points): 23 s on 16 vCPUs (Intel Xeon)."]}}